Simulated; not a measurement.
{"formula": "MnNiSb6", "space_group": "C2/m", "property": "plasma frequency and Fermi velocity", "method": {"name": "r²SCAN", "program": "The DFT code and BoltzTraP2 26.3.1", "known_error": "In our tests on 28 metals, its plasma frequencies missed the measured ones by 13% in the median and were mostly too high, most of all in the magnets Fe and FeSn, at 1.7 and 2.6 times the measured."}, "notes": ["BoltzTraP2 interpolated the bands from 2004 irreducible k-points. The sums over the Fermi surface are at 300 K, without spin–orbit coupling. The plasma frequency is Drude's, unscreened. All electrons are taken to have one mean free path λ, which isn't calculated. Correlations that make electrons heavier are left out.", "These are the figures of the magnetic order that is given, and can change much with that order.", "The remaining notes are on the crystal's structure and ground state.", "r²SCAN can give a metal moments that are too large, or that the real one lacks, and can choose the wrong order."], "values": {"plasma_frequency_eV": 2.99, "rms_fermi_velocity_1e5_m_per_s": 4.45, "resistivity_times_mean_free_path_1e-16_ohm_m2": 26.3, "lowest_plasma_frequency_eV": 2.92, "highest_plasma_frequency_eV": 3.1, "resistivity_times_mean_free_path_along_best_axis_1e-16_ohm_m2": 24.9, "resistivity_times_mean_free_path_along_worst_axis_1e-16_ohm_m2": 27.6}, "structure": {"cell": {"a": 13.137, "b": 9.338, "c": 9.366, "beta": 134.62}, "sites": [["Mn", "4e", 0.25, 0.25, 0], ["Ni", "4f", 0.25, 0.25, 0.5], ["Sb", "4i", 0.165, 0, 0.5084], ["Sb", "4i", 0.1529, 0, 0.8065], ["Sb", "8j", -0.0069, 0.3444, 0.6521], ["Sb", "8j", 0.1552, 0.1597, 0.1635]], "relaxed_in": "r²SCAN", "starting_structure": "a calculated one from the Alexandria database"}, "ground_state": {"method": "r²SCAN", "program": "dft", "energy_above_hull_meV_per_atom": 42, "magnetic_order": "antiferromagnetic"}, "notes_on_the_results": {"notes": ["The plasma frequency is 3.10 eV along b, 2.97 at 18° from c and 2.92 at 18° from the normal to the bc plane, with a root mean square of 2.99. On their own k-mesh, these sums have 0.44 states per eV and atom at the Fermi level.", "The resistivity times λ is 24.9 × 10⁻¹⁶ Ω m² along b, 26.4 at 22° from the normal to the ab plane and 27.6 at 22° from a, with a harmonic mean of 26.3."]}, "run_times": {"this_property": ["r²SCAN single point with band energies, 11 runs (16 atoms, 6×6×6 k-mesh, spin-polarised): from 1.7 min (bands at 98 k-points) to 4.2 min (bands at 343 k-points) on 16 vCPUs, summing to 29 min.", "BoltzTraP2, band interpolation and Boltzmann transport, 4 runs (16 atoms, 10 bands): from 6 s (98 irreducible k-points) to 22 s (2,004 irreducible k-points) on 4 vCPUs (Intel Xeon), summing to 44 s.", "Together these used 7.9 vCPU-hours."]}}